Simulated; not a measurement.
{"step": "MoF6* + B* → MoF5* + BF*", "face": "Mo(111)", "about": "Part of a network of reactions for the thermal atomic layer deposition of Mo on itself. The slab was cut from the crystal at rev-vdW-DF2's lattice (a = 3.149 Å), and is 9.7 Å thick, with its lowest 50% of atoms held. In rev-vdW-DF2 its surface energy is 8% above that of the lowest face that was tried, (110). In rev-vdW-DF2's tests of this slab with Cl, CO and an adatom, a finer k-mesh than the energies' moved an energy of adsorption by up to 0.03 eV (1.5%), a wider cell (where the site was the same) by 0.010 eV (0.6%), and more held layers by 0.06 eV (3.7%), where the percentages are of those energies' mean size.", "method": "Plane-wave PAW DFT in our DFT code. rev-vdW-DF2 made the structures and vibrations, from starts that learned potentials proposed, and r²SCAN+rVV10, optB88-vdW and RPBE are single points on those structures. optB88-vdW is close kin to rev-vdW-DF2, so their agreement shows little, and RPBE has no dispersion, so it binds large fragments too weakly. A star marks what is adsorbed. Each fragment is alone in its cell on a clean face, where a film that grows is crowded and rough. Energies are electronic, with no zero-point energy unless they say so. The slab is Mo84, with its lowest 42 atoms held, in a cell of 1.20 nm² by 27.5 Å, with a dipole correction. Its k-mesh is 2×2 shifted for structures and 3×3 shifted for energies, which are extrapolated from a Gaussian smearing of 0.2 eV. Each energy had a search for lower electronic states. rev-vdW-DF2's also tested for a magnet, and the other methods have spin only where it found one. Wavenumbers are with the slab held still, so by the reduced mass the stretch of a bond to one of its atoms is too low, by up to about half where that atom is much the lighter. Reactants and products are each at their lowest found, and apart, from runs that aren't among those timed here. For a metal complex that any cycle doses, a whole silane, H2, O2, O3 and N2O, that is only among the forms in which it lands from the gas. Atoms count as bonded within 1.22 times the sum of their covalent radii plus 0.1 Å, and hollows of different stacking aren't told apart.", "search": "The learned potential PET-MAD began 36 scans and 80 guesses with the bonds half made, and refined the lowest. Another learned potential climbed from 32 copies of the lowest tops. DFT tried 2 of the lowest paths, and a lower one may exist. Moves between sites and conformers are taken to be faster than the step. One calculator jumped between all these structures, which is the likely cause of any warning on its trajectory's energy.", "known_errors": ["Against 15 barriers of small molecules on Ru, Rh, Ir and NiAl, derived from measurements (three are those of functionals that match molecular beams, one of them RPBE), the mean absolute error was 0.41 eV (46% of the mean size) in rev-vdW-DF2, 0.50 (55%) in r²SCAN+rVV10, 0.35 (39%) in optB88-vdW and 0.16 (18%) in RPBE. On average rev-vdW-DF2 put the 7 from the gas 0.56 eV (77%) too low, the 5 splittings on the surface 0.29 eV (31%) too low and the 3 recombinations 0.28 eV (22%) too high. In rev-vdW-DF2, 29 differences between them of over 0.2 eV (0.87 on average) were 58% off, and 86% had the right sign. So rev-vdW-DF2 missed our pass mark (0.2 eV and 25%, with differences under 50% off and 85% right in sign). RPBE met it. Trends between faces are barely tested. No measured case had a halogen, a precursor or a large ligand, or was on Mo or a silicide.", "In all 26 whole reactions that were checked against tabulated enthalpies (of metal halides, carbonyls and RuO₄), all four methods put the way from the gaseous precursor to the film too far uphill, by a mean 1.6 to 1.9 eV a molecule (47% to 57% of the mean size). Their spread doesn't show this error, and how it's shared among the steps is unknown.", "A random 162 steps were searched again on PET-MAD alone, about three times as hard and from another seed. In rev-vdW-DF2 its top was over 0.1 eV lower (about 14% of a typical barrier) in 24, and that much higher in 11. Only 10 of the lower ones were converged saddles that lead to the products, and those were at most 0.5 eV lower.", "As a test of the program alone, VASP made r²SCAN+rVV10 single points on the same structures for 1099 steps of smaller fragments without spin. Its barriers differed from our DFT code's by a mean 0.004 eV (0.6% of their mean size), and by at most 0.03."], "outcome": "On the lowest proposed path DFT couldn't converge this step's saddle, so the barrier is only an estimate, which may be too high or too low. The top is no stationary point: DFT relaxed it with its reacting coordinates held where PET-MAD's path was highest, and with springs on any other bond within the adsorbate that was about to part. Its distances from the slab were held too, as a first relaxation slid away from that point or was otherwise unsound. ", "reaction_energy_eV": {"rev-vdW-DF2": -2.24, "r²SCAN+rVV10": -2.25, "optB88-vdW": -2.06, "RPBE": -1.47, "range": "0.78 eV, 39% of their mean size (0.19 eV without RPBE)", "signs": "agree"}, "in_rev-vdW-DF2": {"apart": {"MoF6*": "F to 1 Mo (×3)", "B*": "B to 7 Mo", "MoF5*": "Mo to 7 Mo; F to 2 Mo (×2); F to 1 Mo (×2)", "BF*": "B to 4 Mo"}, "at_the_top": {"bonds_to_the_slab_Å": {"Mo1–Mo(s)": [3.41], "F4–Mo(s)": [2.04], "F6–Mo(s)": [2.02], "F7–Mo(s)": [2.04], "B8–Mo(s)": [2.13, 2.23, 2.27, 2.37]}, "own_bonds_Å": {"Mo1–F2": 1.85, "Mo1–F3": 1.84, "Mo1–F4": 2.09, "Mo1–F5": 1.86, "Mo1–F6": 2.15, "Mo1–F7": 2.14}, "bader_charge_e": -2.09, "bader_charges_e": {"Mo1": 2.4, "F2": -0.56, "F3": -0.57, "F4": -0.71, "F5": -0.56, "F6": -0.7, "F7": -0.72, "B8": -0.67}, "work_function_eV": {"clean": 4.27, "with_it": 5.61}, "d_band_centre_of_the_bonded_atoms_when_clean_eV": -0.14, "moment_of_the_cell_μB": 1.38, "largest_move_of_a_slab_atom_Å": 0.33, "wavenumbers_cm-1": "39i 35 39 48 60 74 124 154 165 174 195 228 252 271 284 309 379 428 438 447 522 613 655 671", "structure_Å": "Mo1 0.00 0.00 2.91; F2 1.46 -0.45 3.96; F3 -0.56 1.64 3.53; F4 0.41 -1.82 1.97; F5 -1.08 -1.08 3.98; F6 1.63 1.14 2.10; F7 -1.90 -0.01 1.92; B8 -0.88 2.69 0.38; Mo(s) 1.17 1.74 0.23; Mo(s) 0.58 -2.61 0.10; Mo(s) -2.77 0.30 0.11; Mo(s) -1.12 2.23 -1.68; Mo(s) 0.60 4.19 -0.68; Mo(s) -1.93 4.62 0.04"}}, "notes": ["MoF6* is taken as it lands from the gas, with no full bond from its Mo to the slab. A form with one may be much lower, and may be the one in which it lands on another face."], "run_times": ["a search for a fragment's poses with the learned potential PET-MAD (91 atoms): 872 s on 16 vCPUs (Intel Xeon).", "a search for a step's saddles with the learned potential PET-MAD (92 atoms): 3,306 s on 16 vCPUs (AMD EPYC).", "rev-vdW-DF2 search for a saddle and its ends in our DFT code, with the learned potential PET-MAD choosing the steps, 2 runs (92 atoms): 2,644 to 14,539 s each on 16 vCPUs (AMD EPYC, Intel Xeon).", "rev-vdW-DF2 relaxation of a slab in our DFT code (84 atoms): 71 s on 16 vCPUs (Intel Xeon).", "rev-vdW-DF2 single point on a slab in our DFT code, with a search for lower electronic states, 3 runs (84 to 92 atoms): 73 to 742 s each on 16 vCPUs (AMD EPYC, Intel Xeon).", "r²SCAN+rVV10 single point on a slab in our DFT code, with a search for lower electronic states, 2 runs (84 to 92 atoms): 220 to 2,436 s each on 16 vCPUs (AMD EPYC, Intel Xeon).", "optB88-vdW single point on a slab in our DFT code, with a search for lower electronic states, 2 runs (84 to 92 atoms): 70 to 633 s each on 16 vCPUs (AMD EPYC, Intel Xeon).", "RPBE single point on a slab in our DFT code, with a search for lower electronic states, 2 runs (84 to 92 atoms): 80 to 438 s each on 16 vCPUs (AMD EPYC).", "searches for saddles and their ends with a learned potential, and not DFT (92 atoms): 39 s on one shared H100.", "rev-vdW-DF2 relaxation of a held top in our DFT code, with the learned potential PET-MAD choosing the steps (92 atoms): 872 s on 16 vCPUs (Intel Xeon).", "rev-vdW-DF2 force constants of an adsorbate by finite differences in our DFT code, 2 runs (92 atoms): 1,609 to 1,955 s each on 16 vCPUs (AMD EPYC, Intel Xeon)."]}